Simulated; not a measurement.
{"formula": "TmAl2", "space_group": "Fd-3m", "property": "electric field gradients and quadrupole couplings", "method": {"name": "r²SCAN", "program": "our DFT code", "known_error": "In our tests on 74 crystals, 83 quadrupole couplings of various elements lay typically 10% from the measured ones, and within 25% four times in five, though small ones can be far off."}, "notes": ["The gradients are for atoms at rest. Vzz is the tensor's principal value of largest size. A coupling is the size of eQVzz/h, for the isotope's tabulated quadrupole moment Q (Stone, IAEA, INDC(NDS)-0833, 2021).", "In our tests on five metals of lanthanides with 4f in the core, each relaxed in both codes, our DFT code's and VASP's gradients at atoms other than the lanthanide and Pt differed by up to a quarter, and small ones and their asymmetries by more.", "Any hyperfine field from the 4f moments of Tm is left out.", "The remaining notes are on the crystal's structure and ground state.", "Tm is calculated as trivalent, with its 4f electrons held in the core, so their moment and levels are left out. Its PAW file is pslibrary's, regenerated with an added f projector that was set by agreement with VASP."], "caution": "The crystal's structure or ground state is in some doubt; see the notes after the results.", "values": {"sites": {"Tm": {"Vzz_1e21_V_per_m2": 0.0}, "Al": {"Vzz_1e21_V_per_m2": 0.98, "asymmetry": 0.0, "Vzz_axis": "along ⟨111⟩", "isotope": "27Al", "quadrupole_coupling_size_MHz": 3.49, "highest_NQR_line_MHz": 1.05}}}, "structure": {"origin_choice": 2, "cell": {"a": 7.756}, "sites": [["Tm", "8a", 0.125, 0.125, 0.125], ["Al", "16d", 0.5, 0.5, 0.5]], "relaxed_in": "r²SCAN", "starting_structure": "a calculated one from the Materials Project"}, "ground_state": {"method": "r²SCAN", "program": "our DFT code", "energy_above_hull_meV_per_atom": 0, "magnetic_order_without_4f_moments": "none"}, "notes_on_the_results": {"notes": ["Among the atoms of Al, Vzz lies along 4 different directions.", "By Löwdin's projections, Al's p orbital along the axis of Vzz holds 0.67 electrons, and the two across it 0.83 each on average. These counts move charge from anions to cations, so they compare only between sites with like neighbours, and to about 0.03 electron. In our tests an imbalance of under 0.2 electron followed the gradient poorly.", "The remaining notes are on the crystal's structure and ground state.", "Learned potentials relaxed some other structures of this formula and put them higher, and DFT didn't calculate them, so one may still be lower."]}, "run_times": {"this_property": ["Our DFT code, r²SCAN single point with electric field gradients, 2 runs (6 atoms): 5 s (12×12×12 k-mesh) and 9 s (15×15×15 k-mesh) on 4 vCPUs (AMD EPYC).", "Our DFT code, r²SCAN single point (6 atoms, 9×9×9 k-mesh): 5 s on 4 vCPUs (AMD EPYC).", "Together these used 76 vCPU-seconds."]}}